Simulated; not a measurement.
{"formula": "MoO(HSO4)(SO4)", "space_group": "P2_1/c", "property": "relaxed structure and formation energy", "method": {"name": "r²SCAN+U+rVV10 (U = 2.7 eV on Mo)", "program": "dft", "known_error": "On oxides and halides with a U in our tests, it missed measured formation enthalpies by 0.03 eV per atom and volumes by 2% on average. Its competing phases and elements may have used any of our builds. Put on one zero, their energies agreed within 0.13 meV per atom in nine of ten, but about one magnetic run in fifty ended in another state."}, "notes": ["A learned potential took the relaxation's first steps, and DFT finished it. No distortion of lower symmetry was looked for, except any that an order of spins or orbitals brings, so the crystal may be unstable against one.", "The hull is built from a list of measured and predicted phases of these elements, in the same method. Most of those were relaxed by a learned potential and then loosely by DFT, which in a few left the potential's cell as it was.", "The energies of the metals with a U, and of O₂, F₂ and Cl₂, each have a shift that is fitted to measured formation enthalpies.", "A label such as S1 counts that element's sites, in the structure's order.", "The formation energy is relative to Mo's fitted energy, H₂ molecules, orthorhombic S₈ and O₂'s fitted energy.", "Our list of phases has no other structure of this formula, so none was compared.", "r²SCAN+U+rVV10 can choose the wrong magnetic order, or give one to a crystal that really has none.", "A U can give moments to a compound with one d electron that really has none, as it does the metal SrVO₃, and VO₂, whose ions really pair."], "caution": "Some of these results are doubtful; see the notes after them.", "structure": {"cell": {"a": 8.194, "b": 8.581, "c": 8.781, "beta": 91.48}, "sites": [["Mo", "4e", 0.253, 0.0113, 0.1735], ["H", "4e", 0.2502, 0.5114, 0.1564], ["S", "4e", 0.1688, 0.6848, 0.9925], ["S", "4e", 0.3601, 0.1721, 0.8528], ["O", "4e", 0.0092, 0.6645, 0.0487], ["O", "4e", 0.0719, 0.0906, 0.1493], ["O", "4e", 0.1831, 0.6527, 0.8267], ["O", "4e", 0.2154, 0.0996, 0.7859], ["O", "4e", 0.2353, 0.6533, 0.5068], ["O", "4e", 0.2957, 0.5818, 0.0736], ["O", "4e", 0.3497, 0.1538, 0.3387], ["O", "4e", 0.3751, 0.1458, 0.0224], ["O", "4e", 0.4899, 0.6158, 0.7155]], "relaxed_in": "r²SCAN+U+rVV10 (U = 2.7 eV on Mo)", "before_relaxation": {"source": "a calculated one from the Open Quantum Materials Database", "space_group": "P2_1/c", "cell": {"a": 8.098, "b": 8.536, "c": 8.733, "beta": 91.31}, "sites": [["Mo", "4e", 0.25, 0.0105, 0.1731], ["H", "4e", 0.2468, 0.5044, 0.1603], ["S", "4e", 0.1652, 0.6831, 0.9937], ["S", "4e", 0.3598, 0.173, 0.8513], ["O", "4e", 0.0025, 0.6651, 0.0502], ["O", "4e", 0.064, 0.0929, 0.1482], ["O", "4e", 0.1778, 0.653, 0.8255], ["O", "4e", 0.2122, 0.1, 0.7835], ["O", "4e", 0.2355, 0.6537, 0.5059], ["O", "4e", 0.2928, 0.5784, 0.0739], ["O", "4e", 0.3487, 0.1512, 0.3403], ["O", "4e", 0.3752, 0.146, 0.0223], ["O", "4e", 0.4893, 0.6172, 0.7198]]}}, "values": {"formation_energy_eV_per_atom": -1.522, "energy_above_hull_meV_per_atom": 0, "band_gap_eV": 3.21, "gap_is_direct": false, "least_direct_gap_eV": 3.23, "density_g_per_cm3": 3.28, "volume_Å3_per_atom": 11.87, "magnetic_order": "antiferromagnetic", "kind_of_order_is_decided_in_this_method": false, "net_moment_μB_per_formula_unit": 0.0, "dimensions_of_bonding": 2, "is_polar": false, "nearest_neighbours_Å": {"H–O": 1.02, "S–O": 1.42, "Mo–O": 1.64}, "neighbours": {"Mo": "6 O (1 at 1.64, 4 at 2.04 and 1 at 2.25 Å) [MoO₆ octahedron, uneven bonds, angles 79 to 100°]", "H": "1 O at 1.02 Å, facing 1 O at 1.52 Å (O–H···O 169°)", "S1 and S2": "4 O at 1.42 to 1.53 Å", "O1 and O4": "1 S at 1.42 to 1.45 Å", "O2": "1 Mo at 1.64 Å", "O3, O5, O7, O8 and O9": "1 S at 1.46 to 1.51 Å and 1 Mo at 2.04 to 2.25 Å (S–O–Mo 132 to 145°)", "O6": "1 H at 1.02 Å and 1 S at 1.53 Å"}, "lowest_mixture_of_other_formulas": [{"formula": "MoO2(SO4)", "space_group": "C2/c", "share_of_atoms": 0.308, "formation_energy_eV_per_atom": -1.596, "structure_is_from": "the Materials Project"}, {"formula": "H2SO4", "space_group": "P2_1/c", "share_of_atoms": 0.269, "formation_energy_eV_per_atom": -1.263, "structure_is_from": "the Materials Project"}, {"formula": "MoO(SO4)", "space_group": "P-1", "share_of_atoms": 0.269, "formation_energy_eV_per_atom": -1.706, "structure_is_from": "Alexandria"}, {"formula": "SO3", "space_group": "P2_1/c", "share_of_atoms": 0.154, "formation_energy_eV_per_atom": -1.204, "structure_is_from": "the Materials Project"}], "energy_above_that_mixture_meV_per_atom": -46}, "notes_on_the_results": {"notes": ["The lowest orders that were compared lie within 1 meV per magnetic atom of each other, so in this method the crystal would order only below about 10 K, if at all, unless other pairs of spins couple more strongly.", "Through its 6 O, Mo shares corners with 5 S. Through its 4 O, S1 shares corners with 2 Mo. Through its 4 O, S2 shares corners with 3 Mo.", "The strongest bonds, judged by their lengths, form layers, and the shortest contact between those is O–O at 2.80 Å.", "The magnetic order is undecided, since the lowest states are too close to rank with confidence.", "The gap depends on the order: in r²SCAN+U+rVV10 and on the same k-points, another state, with a net moment of 0.5 μB per formula unit, has a gap that is 0.25 eV narrower.", "Occupations of the d shells' natural orbitals, out of 1 for each spin, with U = 2.7 eV on Mo: Mo, majority 0.97, 0.42, 0.39, 0.38, 0.31 and minority 0.39, 0.32, 0.31, 0.30, 0.13.", "The electrons with a U may settle in several states, and this is the lowest that a search found in this cell.", "The band gap is indirect, from the zone-boundary point k = (0.5, 0, −0.5) to Γ. The least direct gap lies at the zone-boundary point k = (0.5, 0, 0). Here k is in the reciprocal axes of the conventional cell.", "The gap in r²SCAN+U+rVV10 may be too narrow, but a U on Mo or W can also open a gap in a crystal that is really a metal."]}, "run_times": {"relaxation_and_ground_state": ["The learned potential PET-MAD, first guess at the structure, which DFT may not use (52 atoms): 21 s on 4 vCPUs (Intel Xeon).", "r²SCAN+U+rVV10 single point, 20 runs: from 11 s (52 atoms, 3×3×3 k-mesh, light settings) to 39 s (52 atoms, 3×3×3 k-mesh, spin-polarised, light settings) on 16 vCPUs (AMD EPYC), summing to 7.9 min.", "r²SCAN+U+rVV10 search for the lowest filling of the orbitals, 2 runs (52 atoms, 4 k-points, spin-polarised, light settings): 71 s to 2.2 min each on 4 vCPUs (AMD EPYC).", "r²SCAN+U+rVV10 relaxation, 4 runs (52 atoms, spin-polarised): from 64 s to 98 s (both of those: 72 k-points, 2 steps) on 16 vCPUs (AMD EPYC), summing to 5.5 min.", "r²SCAN+U+rVV10 single point with band energies, 2 runs (52 atoms, 72 k-points, spin-polarised): 2.0 min (bands at 34 k-points) and 2.9 min (bands at 69 k-points) on 16 vCPUs (AMD EPYC).", "Together these used 5.1 vCPU-hours."]}}